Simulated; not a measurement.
{"formula": "LaCoSb3", "space_group": "Pbcm", "property": "magnetic ground state among collinear orders", "method": {"name": "r²SCAN", "program": "dft", "known_error": "On metals of V to Ni other than oxides and halides in our tests, it told rightly whether a magnet has a net moment or is an antiferromagnet in 82 of 96, made strong magnets' net moments 14% too large on average, and gave moments to 13 of 22 that have no magnetic order. Its competing phases and elements may have used any of our builds. Put on one zero, their energies agreed within 0.13 meV per atom in nine of ten, but about one magnetic run in fifty ended in another state."}, "notes": ["The moments are spins alone, and a site's is that within a sphere whose radius is about 0.4 of its atom's shortest bond.", "A label such as Sb1 counts that element's sites, in the structure's order.", "The values with spin–orbit coupling rest on a further run, with no atom moved and the spins started along c. All the others leave it out.", "The polarisation is averaged over about 0.1 eV.", "Moments that are too large can reverse the polarisation's sign, as they do in iron.", "r²SCAN puts the magnetic metals Cr, Fe and Co too low in energy beside many of their compounds, so one that has been made can seem unstable, most of all where that element is among its competing phases.", "In our tests r²SCAN made most magnetic metals' net moments too large, a few by over half. A weak moment can be several times too large, and even a large one may not be real."], "caution": "Some of these results are doubtful; see the notes after them.", "values": {"magnetic_order": "ferromagnetic", "kind_of_order_is_decided_in_this_method": false, "net_moment_μB_per_formula_unit": 0.64, "magnetisation_T": 0.06, "site_moments_μB": {"Co": 0.78, "Sb1": -0.05, "Sb4": -0.04}, "spin_polarisation_at_fermi_level_percent": 9, "with_spin_orbit": {"sizes_of_spin_moments_μB": {"Co": 0.79}, "net_spin_moment_μB_per_formula_unit": 0.66}, "without_it_on_the_same_k_points": {"sizes_of_spin_moments_μB": {"Co": 0.79}, "net_spin_moment_μB_per_formula_unit": 0.66}, "list_of_orders": [{"order": "spins opposed in none of the Co–Co pairs at 2.73 Å, none at 3.96 Å, none at 4.20 Å and all at 11.11 Å", "energy_meV_per_magnetic_atom": -0.1}, {"order": "parallel spins", "energy_meV_per_magnetic_atom": 0}, {"order": "spins opposed in all of the Co–Co pairs at 2.73 Å, all at 3.96 Å, all at 4.20 Å and none at 11.11 Å", "energy_meV_per_magnetic_atom": 4.7}, {"order": "spins opposed in all of the Co–Co pairs at 2.73 Å, all at 3.96 Å, all at 4.20 Å and all at 11.11 Å", "energy_meV_per_magnetic_atom": 4.8}]}, "structure": {"cell": {"a": 13.118, "b": 6.188, "c": 12.189}, "sites": [["La", "4c", 0.2013, 0.25, 0], ["La", "4d", 0.1966, 0.7266, 0.25], ["Co", "8e", 0.406, 0.5424, 0.6378], ["Sb", "4c", 0.4733, 0.25, 0], ["Sb", "4c", 0.7125, 0.25, 0], ["Sb", "4d", 0.2938, 0.2287, 0.25], ["Sb", "4d", 0.444, 0.6083, 0.25], ["Sb", "8e", 0.0021, 0.5114, 0.6237]], "relaxed_in": "r²SCAN", "starting_structure": "a calculated one from the Materials Project"}, "ground_state": {"method": "r²SCAN", "program": "dft", "energy_above_hull_meV_per_atom": 59}, "notes_on_the_results": {"notes": ["By their coarse meshes of k-points, the list's energies can be several meV off.", "The magnetic order is undecided, since the lowest states are too close to rank with confidence. One of them has opposed spins and no net moment, and the values are for another.", "This is the lowest state found from 40 collinear starts. The list's distances and energies, per Co, are from rougher runs with fewer k-points, on the structure relaxed from parallel spins. With the two compared states relaxed and with the full k-points, the best other state lies 0.9 meV per Co higher. The list leaves out further states, from +12.0 up."]}}